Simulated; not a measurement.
{"formula": "ZnCO3", "space_group": "R-3c", "property": "point defect", "of": {"defect": "Zn vacancy"}, "method": {"name": "HSE06 supercell at one k-point, with the atoms held where r²SCAN left them after a search in PBEsol, and corrected for its size", "program": "VASP 6.6.1, with our DFT code for the band gap and the permittivities, and pydefect 0.10.1 for the correction", "known_error": "This sort of defect wasn't checked systematically, but donors' levels deeper than 0.1 eV were 0.3 eV from measured ones on average, and anion vacancies' 0.5 eV; it binds localised holes less deeply than our study in r²SCAN, by up to 2 eV in the widest gaps."}, "notes": ["Charges from +4 to −2 were calculated, in a supercell of 110 atoms whose images lie 10.3 Å apart. There, at one mean-value k-point, away from Γ, VASP relaxed 32 defect structures with PBEsol, and then, with r²SCAN, the best at each charge that the defect held. A relaxation stops, often at its first step in the second functional, once it is predicted to gain under 4 meV more in the first or 8 meV in the second, and that gain is counted. One that runs out of steps may have up to 50 meV left. The size correction (after Kumagai and Oba) uses a static permittivity of 8.9 to 10.1 by axis.", "At a charge of 0 or above, the vacancy's holes can bond the anions around it in many ways. So further starting structures brought those anions together, or moved one towards the empty site. The most promising new structures, if any, were also relaxed in r²SCAN, and count where it finds them clearly lower. A still lower one isn't ruled out.", "The remaining notes are on the crystal's structure and ground state.", "The gap in r²SCAN is typically 20 to 30% too narrow, by our tests."], "caution": "Some of these results are doubtful; see the notes after them.", "values": {"host_band_gap_eV": 5.83, "stable_charges": [0, -1, -2], "further_charges_may_be_stable": true, "transition_levels": [{"charges": "0/-1", "above_valence_band_eV": null, "below_conduction_band_eV": null}, {"charges": "-1/-2", "above_valence_band_eV": 0.89, "below_conduction_band_eV": 4.93}]}, "structure": {"cell": {"a": 4.65, "c": 14.959}, "sites": [["Zn", "6b", 0, 0, 0], ["C", "6a", 0, 0, 0.25], ["O", "18e", 0.2763, 0, 0.25]], "relaxed_in": "r²SCAN", "starting_structure": "a measured one from the Crystallography Open Database"}, "ground_state": {"method": "r²SCAN", "program": "our DFT code", "energy_above_hull_meV_per_atom": 0, "magnetic_order": "none"}, "notes_on_the_results": {"notes": ["VASP then ran HSE06 on two of the defect's structures and on the perfect cell, with the atoms held. Those are the states that were stable in r²SCAN or might become so, and the hybrid hasn't tested any other charge. The valence-band top is the perfect cell's highest level, moved by r²SCAN's step from its k-point to the true top, and the gap of 5.8 eV is HSE06's by our DFT code.", "As the Fermi level rises through the gap, the defect's charge goes from 0 to −1, then −2. (0/−1) isn't settled: at a charge of 0, a further hole may well be held like the one before it, but this method can't show by how much. (−1/−2) lies 0.89 eV above the valence-band top and 4.93 eV below the conduction-band bottom. It isn't known whether the defect can turn positive.", "Counting from the valence-band top, the study from r²SCAN's energies, in the same gap, has (0/−1) not settled; (−1/−2) at 1.62 eV. That study's energy at a charge of −1 isn't plain r²SCAN's, whose self-interaction tends to spread a carrier. The trapped hole's energy is taken from its orbital, as calculated in the same structure without that carrier.", "At a charge of −2, its 6 nearest O (at first 2.11 Å away) move about 0.15 Å outwards. At a charge of −1, with one unpaired electron and 58% of the atoms' spin on one O, its 6 nearest O (at first 2.11 Å away) move about 0.1 Å outwards.", "With self-interaction taken out, the study in r²SCAN traps a hole 1.62 eV from the valence-band top, at a charge of −1. Methods can differ by half an eV or more on such a carrier, even on one structure.", "HSE06 often makes so wide a gap too narrow, by a few tenths of an eV or, in the widest, by over 2 eV, so levels may lie further from one edge or both than is given, and one just inside the true gap may be missed.", "The remaining notes are on the crystal's structure and ground state.", "Learned potentials relaxed some other structures of this formula and put them higher, and DFT didn't calculate them, so one may still be lower."]}, "run_times": {"this_property": ["Our DFT code, r²SCAN single point (10 atoms, 100 k-points): 6 s on 4 vCPUs (AMD EPYC).", "Our DFT code, HSE06 single point with band energies (10 atoms, 4×4×4 k-mesh, bands at 2 k-points): 12 s on 16 vCPUs (AMD EPYC).", "Our DFT code, r²SCAN single point with band energies (10 atoms, 200 k-points, bands at 4 k-points): 6 s on 4 vCPUs (AMD EPYC).", "Our DFT code, r²SCAN DFPT Γ-point phonons, permittivity and Born charges with their ground state (10 atoms, 100 k-points, further k-points of its own for the field's response): 12 s on 16 vCPUs (AMD EPYC).", "pydefect, finite-size charge corrections, 39 runs: 2 to 6 s each on 4 vCPUs, summing to 94 s.", "Its runs, timed or not, include those on the perfect crystal, and the semilocal search for the defect's structures."]}}